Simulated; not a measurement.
{"material": "amorphous C₄₂B₃₃H₂₅ at 2.004 g/cm³", "nominal_atomic_percent": {"B": 33.0, "C": 42.0, "H": 25.0}, "how_its_cells_were_made": "Learned potentials (NEPs) cooled 6 melts of about 121 atoms (starting temperature 3400 to 4000 K) at 7.5 to 560 K/ps, at the stated density. Of several coolings of each, the amorphous one of lowest energy was annealed by the learned potential PET-MAD. The amorphous ones were 6 from NEP89. VASP, in r²SCAN+rVV10 without spin, then relaxed each glass's atoms at 0 K. Springs hindered gas molecules from forming while it was hot. The density is an input. So fast a quench leaves far more dangling bonds than a real film has, and the composition may really crystallise or unmix.", "cell": "Number 2 of 6. One cell's values scatter about the glass's.", "atoms_in_the_cell": {"B": 40, "C": 51, "H": 30}, "structure": {"method": "A learned potential's quench, last relaxed in r²SCAN+rVV10 by our DFT code.", "cubic_cell_side_angstrom": 9.622, "positions_angstrom": {"B": [[9.18, 0.13, 2.77], [5.09, 8.45, 5.15], [1.63, 4.44, 7.99], [6.81, 9.25, 6.9], [7.16, 1.98, 7.66], [2.8, 9.58, 5.08], [9.25, 2.91, 9.09], [8.6, 1.13, 6.01], [8.74, 4.64, 1.74], [0.57, 1.3, 3.63], [7.18, 3.15, 2.28], [9.44, 3.25, 6.06], [0.76, 1.48, 8.09], [7.86, 3.24, 4.47], [0.48, 0.65, 5.27], [3.54, 2.86, 8.49], [5.29, 7.28, 6.89], [7.18, 4.19, 9.13], [3.88, 1.29, 2.93], [9.01, 0.51, 8.38], [6.74, 6.57, 4.64], [1.27, 5.63, 2.94], [2.17, 9.17, 2.52], [0.81, 1.28, 0.99], [9.24, 5.35, 9.28], [9.25, 5.19, 4.3], [1.32, 7.85, 4.5], [8.51, 0.74, 0.69], [8.37, 8.96, 1.6], [9.47, 2.78, 3.35], [2.13, 2.0, 6.72], [4.82, 1.1, 6.63], [6.12, 1.3, 5.01], [6.15, 1.2, 2.96], [4.99, 4.98, 3.84], [8.93, 5.68, 7.0], [8.72, 0.84, 4.28], [3.38, 7.07, 4.11], [9.15, 8.95, 9.6], [1.02, 9.48, 8.96]], "C": [[9.35, 5.64, 2.77], [1.33, 8.96, 5.45], [0.57, 1.89, 6.44], [4.81, 5.12, 0.16], [7.09, 7.81, 8.89], [1.15, 7.01, 8.21], [6.02, 9.32, 2.5], [9.11, 6.25, 5.48], [3.14, 1.75, 9.57], [2.23, 4.44, 2.72], [3.1, 6.25, 7.02], [3.28, 1.08, 6.12], [0.64, 4.18, 9.16], [8.46, 4.13, 7.02], [4.28, 5.95, 4.86], [8.52, 7.72, 9.0], [1.91, 6.97, 3.45], [8.12, 7.29, 4.91], [3.36, 4.03, 6.19], [1.7, 1.34, 9.36], [2.62, 3.42, 7.32], [1.88, 5.94, 7.67], [5.77, 0.01, 5.83], [1.77, 8.25, 8.47], [2.12, 7.69, 2.03], [9.34, 6.68, 8.38], [1.08, 0.61, 2.35], [6.3, 8.3, 0.31], [5.08, 2.02, 3.72], [5.04, 3.14, 8.31], [8.0, 3.22, 8.18], [5.66, 4.18, 8.97], [5.45, 6.82, 5.42], [6.89, 8.76, 1.46], [3.94, 8.47, 4.21], [3.26, 8.23, 8.4], [8.99, 2.16, 0.82], [7.91, 0.59, 7.32], [7.95, 5.16, 0.48], [8.77, 3.08, 2.01], [6.64, 7.73, 7.53], [3.54, 5.34, 6.0], [6.44, 5.5, 3.47], [5.62, 2.08, 7.5], [7.59, 1.82, 4.93], [3.25, 9.61, 3.5], [6.72, 3.96, 3.69], [3.82, 1.97, 1.4], [5.36, 3.44, 3.7], [9.36, 3.71, 4.58], [3.86, 7.31, 7.42]], "H": [[3.83, 3.39, 5.46], [3.05, 7.29, 1.6], [7.43, 7.22, 6.98], [7.59, 4.28, 6.34], [3.52, 1.82, 5.34], [0.49, 6.74, 5.58], [1.28, 7.45, 1.36], [6.22, 8.74, 3.41], [3.73, 4.97, 0.0], [5.24, 8.44, 0.15], [3.57, 7.92, 9.41], [3.66, 9.23, 8.26], [7.13, 1.77, 2.48], [5.02, 5.01, 1.23], [1.31, 8.63, 6.49], [1.24, 4.03, 0.44], [6.7, 5.82, 2.47], [8.07, 8.18, 5.53], [7.41, 6.08, 0.7], [6.44, 3.24, 1.35], [4.88, 1.87, 1.12], [8.52, 7.66, 3.96], [4.99, 9.1, 2.25], [3.79, 0.98, 9.14], [1.81, 3.57, 2.21], [3.11, 4.77, 2.17], [2.59, 4.09, 3.7], [3.79, 3.04, 1.62], [5.02, 6.16, 9.54], [9.03, 6.67, 2.6]]}}, "density": {"method": "It's an input.", "g_per_cm3": 2.0}, "pressure": {"method": "The static pressure at that density, in r²SCAN+rVV10 by our DFT code.", "known_error": "It was within 1.5 GPa of VASP's in 19 films. It depends on the quench, and isn't a prediction of a deposited film's stress.", "gpa": 4.5}, "thermal_conductivity": {"method": "Calculated by the harmonic theory of Allen and Feldman, in r²SCAN+rVV10 without spin, by our plane-wave PAW DFT code. That relaxed the cell's atoms again at its volume, to 0.003 eV/Å, and found its force constants by perturbation theory, at 500 eV and the k-point (¼, ¼, ¼). They were interpolated to 4×4×4 wavevectors. The long-ranged forces of the Born charges are left out in this cell, where the filled and empty levels at that k-point, which may be a defect's, lie within 0.5 eV, and the levels there are smeared by 0.05 eV. A mode's diffusivity sums its couplings to the others by the heat flux, and we gave that sum's delta function a Gaussian's standard deviation of 2.3 meV, which is four spacings of the lower half of the modes. The modes have Bose–Einstein statistics, and the structure is frozen at every temperature. Anharmonicity, the long free paths of sound waves, any electrons' heat and a film's interfaces are left out.", "known_error": "It failed its check, and can read far too low. For 17 films of silicon nitride, silicon and carbon at room temperature, it gave a median 0.7 of the measured value, and 0.4 to 1.0 for eight in ten. It told them apart no better than one constant does. Hydrogenated silicon came out at a third of the measured value, and a bulk diamond-like carbon at under a tenth. Three carbon films read 0.8 to 1.5 at room temperature, and 0.4 to 0.9 at 100 K.", "cautions": ["Some of these results are doubtful; see the notes after them."], "at_300_k_w_per_m_k": 1.27, "along_x_y_and_z_at_300_k_w_per_m_k": [1.39, 1.2, 1.21], "by_temperature_w_per_m_k": {"100 K": 0.396, "150 K": 0.662, "200 K": 0.901, "250 K": 1.1, "300 K": 1.27, "400 K": 1.5, "500 K": 1.65, "600 K": 1.75}, "notes_on_the_results": {"cautions": ["In this cell, halving or doubling the Gaussian changes the value at 100 K by 16%."]}}, "run_times": ["r²SCAN+rVV10 relaxation, perturbation theory and Allen–Feldman sums in our DFT code (121 atoms): 393 s on 16 vCPUs (AMD EPYC)."]}